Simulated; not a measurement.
{"step": "Ti(N(CH3)2)3(Cp)* + H* → Ti(N(CH3)2)3* + CpH*", "covered_by": "H*, 24 in the cell, or 13.2 a nm²", "abbreviations": {"CpH": "cyclopentadiene, C5H6", "Cp": "cyclopentadienyl, C5H5"}, "face": "C54-TiSi₂(111)", "about": "Part of a network of reactions for the thermal atomic layer deposition of TiSi2 on itself. The slab was cut from the crystal at rev-vdW-DF2's lattice (a = 4.805, b = 8.267, c = 8.541 Å), and is 6.9 Å thick, with its lowest 42% of atoms held and Si outermost. In rev-vdW-DF2 it had the lowest surface energy of 26 endings of 9 low-index faces that aren't polar, each in its smallest cell, at chemical potentials midway between those of the film's equilibria with its two neighbouring solids. In rev-vdW-DF2's tests of this slab with Cl, CO and an adatom, a finer k-mesh than the energies' moved an energy of adsorption by up to 0.01 eV (1.1%), a wider cell (where the site was the same) by 0.006 eV (0.5%), and more held layers by 0.04 eV (3.5%), where the percentages are of those energies' mean size. The film is taken to be this form of the crystal, though it may grow in another, or be amorphous.", "method": "Plane-wave PAW DFT in our DFT code. rev-vdW-DF2 made the structures and vibrations, from starts that learned potentials proposed, and r²SCAN+rVV10, optB88-vdW and RPBE are single points on those structures. optB88-vdW is close kin to rev-vdW-DF2, so their agreement shows little. RPBE has no dispersion, so it binds large fragments too weakly, to the slab and to each other. A star marks what is adsorbed. Energies are electronic, with no zero-point energy unless they say so. PET-MAD ran with D3 dispersion. The slab is Ti32Si64, with its lowest 40 atoms held, in a cell of 1.82 nm² by 27.5 Å, with a dipole correction. Its k-mesh is 2×2 shifted for structures and 2×2 shifted for energies, which are extrapolated from a Gaussian smearing of 0.2 eV. Each energy had a search for lower electronic states. rev-vdW-DF2's also tested for a magnet, and the other methods have spin only where it found one. In a bond or a structure the slab's atoms are marked (s) and the layer's (l), and z is from the slab's highest atom under the layer alone. Atoms count as bonded within 1.22 times the sum of their covalent radii plus 0.1 Å, and hollows of different stacking aren't told apart. Wavenumbers are with the slab held still, so by the reduced mass the stretch of a bond to one of its atoms is too low, by up to about half where that atom is much the lighter. The layer is held still too, so the stretch of a heavy atom's bond to one of its light atoms can be several times too low. The layer's copies are spectators, and whatever the equation names is added to them. Every structure has that same count, which stay whole on the slab but are arranged anew, and its energy is taken against the layer alone, as its own search arranged it, which needn't be the lowest way. What is added can squeeze the spectators into the rest of a small cell, which can cost more than on a wide face at this coverage. Only a metal atom that is added, bare or in a complex, may bond to spectators, and not if one of its ligands is their like. Any other bond to one counts as another species, and so as another step. Whether such a layer would form, or last at a process's temperature, isn't tested here. Each reactant and product is at its lowest found, in a cell of its own with the whole layer. But Ti(N(CH3)2)3(Cp)* was sought by landing the free molecule, so a lower form may lie behind a barrier. A path may pass through such a form, and the values still count from the given one.", "the_layer_alone_in_rev-vdW-DF2": {"copies_by_their_bonds": {"H to 1 Si and 1 Ti": 18, "H to 1 Si": 5, "H to 1 Si and 2 Ti": 1}, "it_rebuilds_the_face": "It moves atoms of the slab by up to about 1.4 Å."}, "search": "The learned potential PET-MAD began 64 scans, tried tops in 96 further arrangements of the spectators, and refined the lowest. DFT tried 3 of its lowest paths, and a lower one may exist. Moves between sites, of the spectators too, are taken to be faster than the step.", "known_errors": ["Against 15 barriers of small molecules on Ru, Rh, Ir and NiAl, derived from measurements (three are those of functionals that match molecular beams, one of them RPBE), the mean absolute error was 0.41 eV (46% of the mean size) in rev-vdW-DF2, 0.50 (55%) in r²SCAN+rVV10, 0.35 (39%) in optB88-vdW and 0.16 (18%) in RPBE. On average rev-vdW-DF2 put the 7 from the gas 0.56 eV (77%) too low, the 5 splittings on the surface 0.29 eV (31%) too low and the 3 recombinations 0.28 eV (22%) too high. In rev-vdW-DF2, 29 differences between them of over 0.2 eV (0.87 on average) were 58% off, and 86% had the right sign. So rev-vdW-DF2 missed our pass mark (0.2 eV and 25%, with differences under 50% off and 85% right in sign). RPBE met it. Trends between faces are barely tested. No measured case had a halogen, a precursor or a large ligand, or was on Mo or a silicide.", "In all 26 whole reactions that were checked against tabulated enthalpies (of metal halides, carbonyls and RuO₄), all four methods put the way from the gaseous precursor to the film too far uphill, by a mean 1.6 to 1.9 eV a molecule (47% to 57% of the mean size). Their spread doesn't show this error, and how it's shared among the steps is unknown.", "That check is of clean faces. Among spectators only two values were checked, water's binding among O on Ru and CO's barrier to burning among O on Rh (with 0.44 of a layer, against the measured 0.5), and the mean absolute error was 0.18 eV (20% of the mean size) in rev-vdW-DF2, 0.33 (37%) in r²SCAN+rVV10, 0.18 (21%) in optB88-vdW and 0.27 (30%) in RPBE. These are too few for a pass.", "A lower arrangement may exist. A fragment that is no step's reactant has seldom had such a start.", "Of 161 random states and tops on covered faces, a search twice as long from another seed found one lower by over 0.1 eV for 29 (18%), by 1.12 eV at most, and only a higher one for 25. It found one for 1 of the 2 that had none.", "In 14 random cases with no spin in the narrower cells, VASP's r²SCAN+rVV10 gave the saddles' heights over their two ends within 0.008 eV of this program's on average (1.0% of their mean size), and 0.04 eV at worst."], "outcome": "On the lowest proposed path DFT couldn't converge this step's saddle, so the barrier is only an estimate, which may be too high or too low. The top is no stationary point: DFT relaxed it with its reacting coordinates held where PET-MAD's path was highest, and with springs on any other bond within the adsorbate that was about to part. ", "top_above_the_reactants_eV": {"clean": {"rev-vdW-DF2": 1.98, "r²SCAN+rVV10": 2.14, "optB88-vdW": 1.95, "RPBE": 1.96}}, "in_rev-vdW-DF2": {"apart": {"Ti(N(CH3)2)3(Cp)*": "it lies clear of the slab", "H*": "H to 1 Si"}, "at_the_top": {"bonds_to_the_slab_Å": "none, and the nearest contact is 2.96 Å", "own_bonds_Å": {"Ti1–N6": 1.9, "C2–N6": 1.45, "N6–C7": 1.46, "Ti1–N15": 1.9, "C11–N15": 1.46, "N15–C16": 1.46, "Ti1–N24": 1.89, "C20–N24": 1.45, "N24–C25": 1.45, "C29–C31": 1.46, "C31–C33": 1.35, "C33–C35": 1.5, "C29–C37": 1.36, "C35–C37": 1.5}, "bader_charge_e": 0.7, "bader_charges_e": {"Ti1": 1.87, "C2": 0.35, "N6": -1.1, "C7": 0.32, "C11": 0.32, "N15": -1.09, "C16": 0.34, "C20": 0.31, "N24": -1.1, "C25": 0.36, "C29": -0.06, "C31": -0.04, "C33": -0.04, "C35": 0.01, "C37": -0.13}, "work_function_eV": {"the_layer_alone": 4.55, "with_it": 3.11}, "to_the_nearest_spectators_Å": ["Ti1–H(l) 2.13", "H21–H(l) 2.10", "H12–H(l) 2.22"]}}, "notes": ["Ti(N(CH3)2)3(Cp)* is bound differently on the clean face (N to 1 Si), so the two faces' values are of unlike states.", "Some of the clean face's values are from a cell of another width."], "doubts": ["Some of these results are doubtful; see the notes after them."], "notes_on_the_results": {"doubts": ["Ti(N(CH3)2)3(Cp)*, with the layer, moves an atom of the slab by about 1.33 Å, so it doesn't simply lie on the face as that was cut.", "H*, with the layer, moves an atom of the slab by about 1.39 Å, so it doesn't simply lie on the face as that was cut.", "On the clean face, past the top the new bond has formed, but the products are still joined. DFT didn't follow the rest of the way, so the barrier may be too low."]}, "run_times": ["a search for a fragment's layers with the learned potential PET-MAD (139 atoms): 2,913 s on 16 vCPUs (AMD EPYC).", "anneals by molecular dynamics, and relaxations with a learned potential, and not DFT (120 atoms): 164 s on one shared H100.", "relaxations with a learned potential, and not DFT (120 atoms): 1 s on one shared H100.", "rev-vdW-DF2 relaxation of a slab in our DFT code, 5 runs (120 atoms): 73 to 128 s each on 16 vCPUs (AMD EPYC, Intel Xeon).", "rev-vdW-DF2 single point on a slab in our DFT code, with a search for lower electronic states, 6 runs (120 to 159 atoms): 47 to 359 s each on 16 vCPUs (AMD EPYC, Intel Xeon).", "a search for a fragment's poses with the learned potential PET-MAD (134 atoms): 1,696 s on 16 vCPUs (AMD EPYC).", "a search for a step's saddles with the learned potential PET-MAD, 2 runs (135 to 159 atoms): 6,071 to 11,133 s each on 16 vCPUs (AMD EPYC, Intel Xeon).", "a search for a fragment's poses among spectators with the learned potential PET-MAD (158 atoms): 1,324 s on 16 vCPUs (AMD EPYC).", "rev-vdW-DF2 search for a saddle and its ends in our DFT code, with the learned potential PET-MAD choosing the steps (159 atoms): 13,458 s on 16 vCPUs (Intel Xeon).", "r²SCAN+rVV10 single point on a slab in our DFT code, with a search for lower electronic states, 3 runs (120 to 159 atoms): 107 to 235 s each on 16 vCPUs (AMD EPYC, Intel Xeon).", "optB88-vdW single point on a slab in our DFT code, with a search for lower electronic states, 3 runs (120 to 159 atoms): 78 to 137 s each on 16 vCPUs (Intel Xeon).", "RPBE single point on a slab in our DFT code, with a search for lower electronic states, 3 runs (120 to 159 atoms): 30 to 138 s each on 16 vCPUs (AMD EPYC, Intel Xeon).", "rev-vdW-DF2 force constants of an adsorbate by finite differences in our DFT code, 7 runs (159 atoms): 760 to 2,881 s each on 16 vCPUs (AMD EPYC, Intel Xeon)."]}